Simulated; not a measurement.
{"step": "Hf(NH2)CpCl2* + H* → Hf(NH2)CpCl* + HCl*", "abbreviations": {"Cp": "cyclopentadienyl, C5H5"}, "face": "HfN(100)", "about": "Part of a network of reactions for the thermal atomic layer deposition of HfN on itself. The slab was cut from the crystal at rev-vdW-DF2's lattice (a = 4.529 Å), and is 6.9 Å thick, with its lowest 50% of atoms held and Hf and N outermost. In rev-vdW-DF2 it had the lowest surface energy of 6 endings with the film's own formula, of 6 low-index faces that aren't polar, each in its smallest cell. In rev-vdW-DF2's tests of this slab with Cl, CO and an adatom, a finer k-mesh than the energies' moved an energy of adsorption by up to 0.02 eV (1.1%), a wider cell (where the site was the same) by 0.01 eV (0.6%), and more held layers by 0.07 eV (3.0%), where the percentages are of those energies' mean size. Its low work function can bring the program's warning of density in the vacuum, but 7.5 Å more vacuum moved the energies of NH₃, NH₂ and Br by at most 0.001 eV (0.1% of their binding). Vibrations are taken on a rigid slab, so by the reduced mass the stretch of a bond to one of its N, other than H's, can be a quarter or more too low.", "method": "Plane-wave PAW DFT in our DFT code. rev-vdW-DF2 made the structures and vibrations, from starts that learned potentials proposed, and r²SCAN+rVV10, optB88-vdW and RPBE are single points on those structures. optB88-vdW is close kin to rev-vdW-DF2, so their agreement shows little, and RPBE has no dispersion, so it binds large fragments too weakly. A star marks what is adsorbed. Each fragment is alone in its cell on a clean face, where a film that grows is crowded and rough. Energies are electronic, with no zero-point energy unless they say so. The slab is Hf40N40, with its lowest 40 atoms held, in a cell of 1.03 nm² by 25 Å, with a dipole correction. Its k-mesh is 2×2 shifted for structures and 3×3 for energies, which are extrapolated from a Gaussian smearing of 0.2 eV. Each energy had a search for lower electronic states. rev-vdW-DF2's also tested for a magnet, and the other methods have spin only where it found one. Wavenumbers are with the slab held still, so by the reduced mass the stretch of a bond to one of its atoms is too low, by up to about half where that atom is much the lighter. Reactants and products are each at their lowest found, and apart, from runs that aren't among those timed here. Atoms count as bonded within 1.22 times the sum of their covalent radii plus 0.1 Å, and hollows of different stacking aren't told apart.", "search": "The learned potential PET-MAD began 36 scans and 80 guesses with the bonds half made, and refined the lowest. Another learned potential climbed from 32 copies of the lowest tops. DFT tried 1 of the lowest paths, and a lower one may exist. Moves between sites and conformers are taken to be faster than the step. One calculator jumped between all these structures, which is the likely cause of any warning on its trajectory's energy.", "known_errors": ["Against 15 barriers of small molecules on Ru, Rh, Ir and NiAl, derived from measurements (three are those of functionals that match molecular beams, one of them RPBE), the mean absolute error was 0.41 eV (46% of the mean size) in rev-vdW-DF2, 0.50 (55%) in r²SCAN+rVV10, 0.35 (39%) in optB88-vdW and 0.16 (18%) in RPBE. On average rev-vdW-DF2 put the 7 from the gas 0.56 eV (77%) too low, the 5 splittings on the surface 0.29 eV (31%) too low and the 3 recombinations 0.28 eV (22%) too high. In rev-vdW-DF2, 29 differences between them of over 0.2 eV (0.87 on average) were 58% off, and 86% had the right sign. So rev-vdW-DF2 missed our pass mark (0.2 eV and 25%, with differences under 50% off and 85% right in sign). RPBE met it. Trends between faces are barely tested. No measured case had a halogen, a precursor or a large ligand, or was on Mo or a silicide.", "In all 26 whole reactions that were checked against tabulated enthalpies (of metal halides, carbonyls and RuO₄), all four methods put the way from the gaseous precursor to the film too far uphill, by a mean 1.6 to 1.9 eV a molecule (47% to 57% of the mean size). Their spread doesn't show this error, and how it's shared among the steps is unknown.", "A random 162 steps were searched again on PET-MAD alone, about three times as hard and from another seed. In rev-vdW-DF2 its top was over 0.1 eV lower (about 14% of a typical barrier) in 24, and that much higher in 11. Only 10 of the lower ones were converged saddles that lead to the products, and those were at most 0.5 eV lower.", "As a test of the program alone, VASP made r²SCAN+rVV10 single points on the same structures for 1099 steps of smaller fragments without spin. Its barriers differed from our DFT code's by a mean 0.004 eV (0.6% of their mean size), and by at most 0.03."], "outcome": "On the lowest proposed path DFT couldn't converge this step's saddle, so the barrier is only an estimate, which may be too high or too low. The top is no stationary point: DFT relaxed it with its reacting coordinates held where PET-MAD's path was highest, and with springs on any other bond within the adsorbate that was about to part. Its distances from the slab were held too, as a first relaxation slid away from that point or was otherwise unsound. ", "in_rev-vdW-DF2": {"apart": {"Hf(NH2)CpCl2*": "Hf to 4 Hf and 1 N; C to 1 Hf; Cl to 1 Hf (×2); N to 1 Hf", "H*": "H to 1 Hf", "Hf(NH2)CpCl*": "Hf to 4 Hf and 1 N; Cl to 1 Hf; N to 1 Hf"}, "at_the_top": {"bonds_to_the_slab_Å": {"Hf1–N(s)": [2.19], "Hf1–Hf(s)": [3.11, 3.19, 3.19, 3.3], "C2–Hf(s)": [2.86], "Cl12–Hf(s)": [2.66], "Cl13–Hf(s)": [2.56], "N14–Hf(s)": [2.27], "H17–Hf(s)": [1.93]}, "own_bonds_Å": {"Hf1–C2": 2.46, "Hf1–C4": 2.47, "C2–C4": 1.44, "Hf1–C6": 2.49, "C4–C6": 1.42, "Hf1–C8": 2.49, "C6–C8": 1.42, "Hf1–C10": 2.49, "C2–C10": 1.42, "C8–C10": 1.42, "Hf1–Cl13": 2.56, "Hf1–N14": 2.21}, "bader_charge_e": -1.21, "bader_charges_e": {"Hf1": 1.72, "C2": -0.27, "C4": -0.17, "C6": -0.15, "C8": -0.15, "C10": -0.13, "Cl12": -0.6, "Cl13": -0.71, "N14": -1.34}, "work_function_eV": {"clean": 2.87, "with_it": 3.31}, "d_band_centre_of_the_bonded_atoms_when_clean_eV": 1.44, "largest_move_of_a_slab_atom_Å": 0.31, "wavenumbers_cm-1": "375i 80i 55 71 74 88 102 115 137 147 157 176 215 244 272 277 293 347 456 516 578 587 596 667 710 743 769 778 815 828 858 874 963 992 1037 1050 1101 1225 1281 1325 1353 1400 1410 1469 2960 3124 3128 3143 3155 3335 3417", "structure_Å": "Hf1 0.00 0.00 2.20; C2 -1.51 -1.87 2.74; H3 -1.90 -2.71 2.15; C4 -2.22 -0.65 3.06; H5 -3.15 -0.32 2.60; C6 -1.55 -0.02 4.14; H7 -1.84 0.93 4.59; C8 -0.44 -0.82 4.50; H9 0.29 -0.61 5.28; C10 -0.42 -1.96 3.66; H11 0.31 -2.76 3.68; Cl12 -2.28 2.99 2.55; Cl13 2.36 -0.94 2.52; N14 0.99 1.98 2.28; H15 0.37 2.71 2.65; H16 1.87 2.01 2.80; H17 -3.09 4.47 2.04; Hf(s) 2.19 -1.07 -0.03; Hf(s) -0.90 -2.09 -0.04; Hf(s) 1.16 2.01 0.01; Hf(s) -1.92 0.99 -0.04; N(s) 0.16 -0.02 0.01; Hf(s) -2.89 4.03 0.17"}}, "notes": ["HCl* has no energy, as it relaxed to Cl* + H*."], "doubts": ["Some of these results are doubtful; see the notes after them."], "notes_on_the_results": {"doubts": ["No minimum was found for HCl on this face, so the barrier leaves out the products. With HCl as a gas they lie 2.98 eV above the reactants in rev-vdW-DF2, and 0.73 eV above this top, so freeing it takes at least that much more."]}, "run_times": ["a search for a fragment's poses with the learned potential PET-MAD (96 atoms): 754 s on 16 vCPUs (AMD EPYC).", "a search for a step's saddles with the learned potential PET-MAD (97 atoms): 1,689 s on 16 vCPUs (AMD EPYC).", "rev-vdW-DF2 search for a saddle and its ends in our DFT code, with the learned potential PET-MAD choosing the steps (97 atoms): 8,509 s on 16 vCPUs (Intel Xeon).", "rev-vdW-DF2 relaxation of a slab in our DFT code (80 atoms): 41 s on 16 vCPUs (AMD EPYC).", "rev-vdW-DF2 single point on a slab in our DFT code, with a search for lower electronic states, 3 runs (80 to 97 atoms): 50 to 641 s each on 16 vCPUs (AMD EPYC, Intel Xeon).", "r²SCAN+rVV10 single point on a slab in our DFT code, with a search for lower electronic states, 2 runs (80 to 97 atoms): 185 to 383 s each on 16 vCPUs (AMD EPYC, Intel Xeon).", "optB88-vdW single point on a slab in our DFT code, with a search for lower electronic states, 2 runs (80 to 97 atoms): 68 to 95 s each on 16 vCPUs (AMD EPYC).", "RPBE single point on a slab in our DFT code, with a search for lower electronic states, 2 runs (80 to 97 atoms): 60 to 81 s each on 16 vCPUs (AMD EPYC).", "searches for saddles and their ends with a learned potential, and not DFT (97 atoms): 13 s on one shared H100.", "rev-vdW-DF2 relaxation of a held top in our DFT code, with the learned potential PET-MAD choosing the steps (97 atoms): 467 s on 16 vCPUs (AMD EPYC).", "rev-vdW-DF2 force constants of an adsorbate by finite differences in our DFT code, 3 runs (97 atoms): 1,178 to 1,667 s each on 16 vCPUs (AMD EPYC, Intel Xeon)."]}